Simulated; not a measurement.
{"formula": "Y2Mo4O15", "space_group": "P2_1/c", "property": "phonon spectrum", "method": {"name": "harmonic phonons by finite displacements in r²SCAN", "program": "The DFT code for the forces and phonopy 4.13 for the interpolation, with our own scripts for the force constants and sums", "known_error": "In our tests of r²SCAN on insulators without moments, the highest optical frequency at Γ, without any longitudinal shift, was typically 1.3% from the measured one (91 crystals) and the entropy at 298 K 1.2% (62), with nine in ten within about 6 and 4%, but one soft polar mode was 30% too low."}, "notes": ["The force constants are from frozen waves at 8 distinct wavevectors, on a superlattice that is at least 13 Å across.", "The LO–TO splitting is from Born charges and ε∞ found by perturbation theory with r²SCAN.", "The optical frequencies at Γ are without the shift of the longitudinal modes.", "The sums over the modes are given whether or not the crystal survives to each temperature, and leave out anharmonicity and thermal expansion.", "An instability between the calculated wavevectors could be missed, as could a weak one to a uniform strain.", "The Debye temperature is that of a Debye spectrum with the same mean frequency, and can lie far from the usual one, which rests on the sound waves.", "The dispersion's lines are in the reciprocal axes of the conventional cell, and run from Γ up to the wave that doubles the primitive cell. A point with * is interpolated, which is least sure for the lowest branches, and can make a real mode imaginary. At ζ = 0 the longitudinal modes have their shift for that direction. Only the lowest and the highest modes are listed, and … stands for the rest.", "Wavevectors q are in the reciprocal axes of the conventional cell.", "The remaining notes are on the crystal's structure and ground state.", "In a wide-gap oxide of Ti, V, Nb, Ta, Mo or W, the gap in r²SCAN is typically 0 to 15% below the measured edge of absorption, by our tests."], "values": {"has_imaginary_modes": false, "highest_frequency_cm-1": 999, "optical_frequencies_at_gamma_cm-1": [50, 61, 66, 67, 70, 71, 72, 83, 84, 95, 99, 99, 100, 104, 107, 109, 111, 114, 120, 121, 127, 129, 136, 139, 146, 146, 147, 154, 155, 157, 167, 168, 169, 175, 179, 187, 189, 192, 199, 200, 201, 205, 206, 215, 216, 218, 227, 227, 234, 246, 252, 255, 257, 265, 267, 274, 276, 277, 286, 287, 292, 302, 304, 308, 309, 309, 319, 323, 323, 324, 328, 329, 342, 344, 344, 346, 346, 348, 354, 356, 361, 370, 372, 374, 378, 390, 390, 397, 402, 404, 408, 412, 427, 775, 776, 794, 802, 807, 808, 822, 828, 841, 841, 845, 846, 847, 850, 852, 862, 865, 870, 870, 941, 951, 956, 956, 957, 962, 964, 972, 976, 978, 985], "highest_longitudinal_frequency_at_gamma_cm-1": 999, "frequencies_at_zone_boundary_cm-1": {"q = (0, 0, 1/2)": [37, 37, 49, 49, 53, 53, 66, 66, 70, 70, 81, 81, 91, 91, 104, 104, 110, 110, 114, 114, 116, 116, 125, 125, 129, 129, 133, 133, 146, 146, 152, 152, 160, 160, 172, 172, 179, 179, 195, 195, 198, 198, 202, 202, 206, 206, 219, 219, 226, 226, 229, 229, 246, 246, 258, 258, 272, 272, 280, 280, 284, 284, 287, 287, 302, 302, 313, 313, 317, 317, 322, 322, 324, 324, 337, 337, 344, 344, 346, 346, 351, 351, 360, 360, 367, 367, 376, 376, 392, 392, 399, 399, 408, 408, 420, 420, 779, 779, 798, 798, 818, 818, 828, 828, 840, 840, 848, 848, 849, 849, 860, 860, 870, 870, 949, 949, 956, 956, 958, 958, 960, 960, 976, 976, 982, 982], "q = (0, 1/2, 1/2)": [39, 39, 44, 44, 57, 57, 65, 65, 72, 72, 81, 81, 94, 94, 98, 98, 109, 109, 112, 112, 121, 121, 122, 122, 134, 134, 136, 136, 138, 138, 158, 158, 168, 168, 173, 173, 177, 177, 191, 191, 199, 199, 199, 199, 208, 208, 212, 212, 228, 228, 236, 236, 246, 246, 260, 260, 267, 267, 281, 281, 283, 283, 286, 286, 301, 301, 304, 304, 314, 314, 318, 318, 330, 330, 335, 335, 346, 346, 349, 349, 353, 353, 363, 363, 372, 372, 373, 373, 391, 391, 404, 404, 406, 406, 418, 418, 776, 776, 796, 796, 823, 823, 832, 832, 833, 833, 846, 846, 848, 848, 866, 866, 866, 866, 947, 947, 949, 949, 957, 957, 970, 970, 974, 974, 983, 983], "q = (0, 1/2, 0)": [40, 40, 50, 50, 59, 59, 71, 71, 78, 78, 83, 83, 88, 88, 96, 96, 104, 104, 110, 110, 114, 114, 119, 119, 134, 134, 142, 142, 143, 143, 157, 157, 159, 159, 174, 174, 180, 180, 191, 191, 198, 198, 204, 204, 210, 210, 214, 214, 229, 229, 233, 233, 243, 243, 259, 259, 276, 276, 280, 280, 284, 284, 288, 288, 301, 301, 307, 307, 308, 308, 320, 320, 329, 329, 337, 337, 345, 345, 348, 348, 354, 354, 362, 362, 367, 367, 378, 378, 390, 390, 403, 403, 406, 406, 419, 419, 779, 779, 796, 796, 819, 819, 830, 830, 834, 834, 846, 846, 848, 848, 866, 866, 868, 868, 939, 939, 954, 954, 956, 956, 969, 969, 978, 978, 987, 987], "q = (1/2, 1/2, 0)": [43, 43, 58, 58, 61, 61, 70, 70, 80, 80, 91, 91, 92, 92, 97, 97, 99, 99, 111, 111, 116, 116, 122, 122, 129, 129, 137, 137, 147, 147, 148, 148, 157, 157, 168, 168, 179, 179, 190, 190, 192, 192, 198, 198, 207, 207, 220, 220, 225, 225, 230, 230, 254, 254, 256, 256, 266, 266, 280, 280, 282, 282, 297, 297, 300, 300, 313, 313, 316, 316, 319, 319, 327, 327, 329, 329, 337, 337, 344, 344, 356, 356, 369, 369, 377, 377, 383, 383, 396, 396, 403, 403, 417, 417, 421, 421, 768, 768, 803, 803, 811, 811, 830, 830, 841, 841, 845, 845, 850, 850, 858, 858, 864, 864, 927, 927, 947, 947, 959, 959, 966, 966, 983, 983, 992, 992], "q = (1/2, 0, 1/2)": [46, 46, 58, 58, 60, 60, 73, 73, 83, 83, 88, 88, 91, 91, 98, 98, 105, 105, 110, 110, 118, 118, 120, 120, 126, 126, 130, 130, 137, 137, 148, 148, 166, 166, 170, 170, 181, 181, 186, 186, 197, 197, 200, 200, 207, 207, 217, 217, 223, 223, 229, 229, 253, 253, 260, 260, 266, 266, 276, 276, 288, 288, 292, 292, 303, 303, 313, 313, 317, 317, 320, 320, 322, 322, 335, 335, 337, 337, 342, 342, 360, 360, 368, 368, 378, 378, 382, 382, 392, 392, 406, 406, 413, 413, 426, 426, 770, 770, 802, 802, 804, 804, 832, 832, 839, 839, 842, 842, 845, 845, 858, 858, 877, 877, 922, 922, 948, 948, 959, 959, 968, 968, 981, 981, 994, 994], "q = (1/2, 1/2, 1/2)": [48, 48, 54, 54, 62, 62, 73, 73, 74, 74, 87, 87, 89, 89, 96, 96, 102, 102, 107, 107, 114, 114, 121, 121, 129, 129, 133, 133, 152, 152, 156, 156, 169, 169, 169, 169, 181, 181, 184, 184, 190, 190, 201, 201, 207, 207, 220, 220, 221, 221, 226, 226, 255, 255, 256, 256, 267, 267, 279, 279, 280, 280, 297, 297, 300, 300, 311, 311, 319, 319, 321, 321, 326, 326, 330, 330, 339, 339, 341, 341, 356, 356, 367, 367, 379, 379, 381, 381, 394, 394, 410, 410, 413, 413, 425, 425, 766, 766, 803, 803, 809, 809, 833, 833, 838, 838, 848, 848, 849, 849, 859, 859, 863, 863, 921, 921, 954, 954, 957, 957, 968, 968, 982, 982, 993, 993], "q = (1/2, 0, 0)": [52, 55, 56, 59, 60, 67, 69, 71, 75, 78, 82, 86, 87, 94, 94, 97, 100, 103, 104, 110, 112, 115, 122, 122, 124, 126, 129, 140, 145, 145, 147, 161, 167, 167, 171, 174, 181, 184, 186, 188, 190, 192, 197, 202, 203, 207, 215, 219, 220, 222, 226, 232, 249, 255, 257, 262, 263, 267, 279, 286, 286, 289, 290, 290, 296, 300, 308, 314, 316, 319, 322, 324, 326, 326, 329, 334, 335, 339, 341, 346, 360, 361, 362, 371, 373, 380, 381, 384, 393, 395, 396, 409, 417, 419, 421, 422, 759, 787, 801, 803, 805, 814, 828, 831, 834, 839, 840, 844, 844, 847, 855, 862, 876, 878, 918, 938, 941, 943, 957, 958, 964, 970, 981, 988, 988, 994]}, "dispersion_cm-1": {"(ζ, 0, 0)": {"ζ = 0": [0, 0, 0, 50, 61, 66, 67, 70, 71, 72, 83, 84, 95, 99, 100, 100, 104, "…", 972, 976, 978, 985, 995], "ζ = 1/4*": [31, 35, 45, 52, 62, 64, 67, 73, 74, 75, 81, 82, 86, 91, 92, "…", 972, 978, 980, 988, 995], "ζ = 1/2": [52, 55, 56, 59, 60, 67, 69, 71, 75, 78, 82, 86, 87, 94, 94, 97, "…", 970, 981, 987, 988, 994]}, "(0, ζ, 0)": {"ζ = 0": [0, 0, 0, 50, 61, 66, 67, 70, 71, 72, 83, 84, 95, 99, 99, 100, 104, "…", 972, 976, 977, 985, 990], "ζ = 1/4*": [23, 28, 43, 49, 58, 64, 65, 67, 75, 75, 81, 82, 90, 95, 100, "…", 971, 976, 978, 986, 989], "ζ = 1/2": [40, 40, 49, 49, 59, 59, 71, 71, 78, 78, 83, 83, 88, 88, 96, 96, 104, 104, 110, 110, 114, 114, 119, 119, 134, 134, 142, 142, 143, 143, "…", 954, 954, 956, 956, 969, 969, 978, 978, 987, 987]}, "(0, 0, ζ)": {"ζ = 0": [0, 0, 0, 50, 61, 66, 67, 70, 71, 72, 84, 84, 95, 99, 99, 100, 104, 109, "…", 964, 972, 978, 983, 985], "ζ = 1/4*": [20, 25, 32, 52, 53, 64, 66, 67, 70, 73, 83, 83, 94, 95, 102, "…", 963, 973, 978, 982, 983], "ζ = 1/2": [37, 37, 49, 49, 53, 53, 66, 66, 70, 70, 81, 81, 91, 91, 104, 104, 110, 110, 114, 114, 116, 116, 125, 125, 129, 129, 133, 133, 147, 147, "…", 956, 956, 958, 958, 960, 960, 976, 976, 982, 982]}}, "density_of_states": {"bin_width_cm-1": 50, "percent_of_modes": [2, 10, 11, 10, 8, 9, 13, 8, 4, 0, 0, 0, 0, 0, 0, 2, 8, 4, 2, 7]}, "mean_frequency_cm-1": 383, "mean_frequency_by_element_cm-1": {"Y": 180, "Mo": 297, "O": 433}, "debye_temperature_of_the_mean_frequency_K": 735, "widest_gap_cm-1": 329, "branch_groups": [{"branches": 96, "range_cm-1": [0, 430], "kinetic_energy_percent": {"O": 67, "Mo": 20, "Y": 12}}, {"branches": 2, "range_cm-1": [759, 787], "kinetic_energy_percent": {"O": 83, "Mo": 17}}, {"branches": 16, "range_cm-1": [794, 878], "kinetic_energy_percent": {"O": 80, "Mo": 20}}, {"branches": 12, "range_cm-1": [909, 999], "kinetic_energy_percent": {"O": 93}}], "zero_point_energy_meV_per_atom": 71.3, "vibrational_free_energy_meV_per_atom": {"50 K": 71, "100 K": 69, "200 K": 57, "298 K": 38, "600 K": -55, "1000 K": -232}, "vibrational_entropy_J_per_K_mol_atoms": {"50 K": 2.1, "100 K": 6.5, "200 K": 15.1, "298 K": 21.9, "600 K": 36.4, "1000 K": 48.3}, "isochoric_heat_capacity_J_per_K_mol_atoms": {"50 K": 4.0, "100 K": 9.2, "200 K": 15.4, "298 K": 18.5, "600 K": 22.6, "1000 K": 24.0}, "isochoric_specific_heat_at_298_K_J_per_g_K": 0.484, "mean_on_site_force_constant_N_per_m": {"Y": 208, "Mo": 950, "O": 264}, "rms_displacement_along_one_axis_at_298_K_Å": {"Y": 0.084, "Mo": 0.089, "O": 0.127}, "rms_displacement_along_one_axis_at_0_K_Å": {"Y": 0.037, "Mo": 0.037, "O": 0.067}, "rms_displacement_by_axis_at_298_K_Å": {"Y": {"a": 0.085, "b": 0.079, "c": 0.084}, "Mo": {"a": 0.091, "b": 0.086, "c": 0.089}, "O": {"a": 0.12, "b": 0.13, "c": 0.131}}}, "structure": {"cell": {"a": 6.818, "b": 9.605, "c": 10.587, "beta": 105.27}, "sites": [["Y", "4e", 0.2892, 0.0231, 0.7246], ["Mo", "4e", 0.1196, 0.0962, 0.1551], ["Mo", "4e", 0.4195, 0.7435, 0.9893], ["O", "2a", 0, 0, 0], ["O", "4e", 0.0523, 0.0292, 0.2914], ["O", "4e", 0.1108, 0.2227, 0.6461], ["O", "4e", 0.2557, 0.6352, 0.3843], ["O", "4e", 0.2814, 0.6529, 0.0821], ["O", "4e", 0.3767, 0.0567, 0.1812], ["O", "4e", 0.3802, 0.168, 0.9006], ["O", "4e", 0.4791, 0.1266, 0.6039]], "relaxed_in": "r²SCAN", "starting_structure": "a measured one from the Crystallography Open Database"}, "ground_state": {"method": "r²SCAN", "program": "dft", "energy_above_hull_meV_per_atom": 0, "magnetic_order": "none"}, "notes_on_the_results": {"notes": ["The zone's boundary is listed only where a wave doubles the cell. The softest mode there has 44% of its kinetic energy on Mo, 33% on O and 23% on Y, and moves the atoms mostly along a. O moves furthest."]}, "run_times": {"this_property": ["r²SCAN single point, 294 runs: from 22 s (42 atoms, 32 k-points) to 73 s (84 atoms, 16 k-points) on 16 vCPUs (AMD EPYC), summing to 3.9 h.", "r²SCAN DFPT permittivity and Born charges with their ground state (42 atoms, 20 k-points, further k-points of its own for the field's response): 27 s on 16 vCPUs (AMD EPYC).", "phonopy, phonon spectrum and thermal properties from given force constants (42 atoms): 32 s on 4 vCPUs (Intel Xeon).", "phonopy, phonon density of states from given force constants (42 atoms): 4 s on 4 vCPUs (Intel Xeon).", "phonopy, phonon dispersion from given force constants (42 atoms): 3 s on 4 vCPUs (Intel Xeon).", "Together these used 62 vCPU-hours."]}}